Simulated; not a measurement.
{"formula": "AgAsO4", "space_group": "C2/c", "property": "relaxed structure and formation energy", "method": {"name": "r²SCAN", "program": "dft", "known_error": "On oxides and halides in our tests, it missed measured formation enthalpies by 0.07 eV per atom and volumes by 1% on average. Its competing phases and elements may have used any of our builds. Put on one zero, their energies agreed within 0.13 meV per atom in nine of ten, but about one magnetic run in fifty ended in another state."}, "notes": ["A learned potential took the relaxation's first steps, and DFT finished it. No distortion of lower symmetry was looked for, except any that an order of spins or orbitals brings, so the crystal may be unstable against one.", "The hull is built from a list of measured and predicted phases of these elements, in the same method. Most of those were relaxed by a learned potential and then loosely by DFT, which in a few left the potential's cell as it was.", "In our tests the cohesive energies of 22 transition metals missed by 0.4 eV per atom on average, and a compound carries its elements' errors in proportion.", "A label such as O1 counts that element's sites, in the structure's order.", "The formation energy is relative to fcc Ag, black As (not its usual form) and O₂ molecules.", "Our list of phases has no other structure of this formula, so none was compared.", "In our tests on oxides and fluorides of Cu or Ag that is beyond divalent, the gap in r²SCAN was typically 45 to 65% narrower than HSE06's, which may itself be too wide."], "values": {"formation_energy_eV_per_atom": -0.76, "energy_above_hull_meV_per_atom": 75, "cohesive_energy_eV_per_atom": 3.61, "band_gap_eV": 1.54, "gap_is_direct": false, "least_direct_gap_eV": 1.56, "density_g_per_cm3": 4.56, "volume_Å3_per_atom": 14.98, "magnetic_order": "none", "dimensions_of_bonding": 3, "is_polar": false, "nearest_neighbours_Å": {"As–O": 1.7, "Ag–O": 1.99}, "neighbours": {"Ag": "4 O at 1.99 Å [AgO₄ square]", "As": "4 O at 1.70 Å [AsO₄ tetrahedron, angles 104 to 119°]", "O1": "1 As at 1.70 Å and 1 Ag at 1.99 Å (As–O–Ag 115°)", "O2": "1 As at 1.70 Å and 1 Ag at 1.99 Å (As–O–Ag 122°)"}, "lowest_mixture_of_other_formulas": [{"formula": "AgAs2O6", "space_group": "C2/c", "share_of_atoms": 0.5, "formation_energy_eV_per_atom": -1.049, "structure_is_from": "our own calculations"}, {"formula": "Ag2AsO4", "space_group": "Fddd", "share_of_atoms": 0.389, "formation_energy_eV_per_atom": -0.79, "structure_is_by_analogy": true}, {"formula": "O2", "space_group": "C2/m", "share_of_atoms": 0.111, "formation_energy_eV_per_atom": -0.028, "structure_is_from": "the Materials Project"}], "energy_above_that_mixture_meV_per_atom": 75}, "structure": {"cell": {"a": 8.076, "b": 5.848, "c": 7.663, "beta": 96.52}, "sites": [["Ag", "4c", 0.25, 0.25, 0], ["As", "4e", 0, 0.0721, 0.25], ["O", "8f", 0.0197, 0.2355, 0.0696], ["O", "8f", 0.1817, 0.0764, 0.7803]], "relaxed_in": "r²SCAN", "before_relaxation": {"source": "a guess, made by putting other elements into another crystal's structure, and relaxing or resizing it with learned potentials", "space_group": "C2/c", "cell": {"a": 8.039, "b": 5.883, "c": 7.766, "beta": 95.43}, "sites": [["Ag", "4c", 0.25, 0.25, 0], ["As", "4e", 0, 0.0633, 0.25], ["O", "8f", 0.0197, 0.2274, 0.0724], ["O", "8f", 0.1817, 0.0853, 0.7791]]}}, "notes_on_the_results": {"notes": ["Through its 4 O, Ag shares corners with 4 As. Through its 4 O, As shares corners with 4 Ag.", "The relaxed crystal is itself among the listed phases, one built by analogy with a form of AuAsO₄.", "No moments survive from a start with parallel spins.", "The band gap is indirect, from the zone-boundary point k = (1, 0, 0) to a point near k = (0.91, 0.01, −0.22). At their nearest, the two edges' k-points lie 0.20 Å⁻¹ apart. The least direct gap lies at a point near k = (0.89, 0, −0.17). Here k is in the reciprocal axes of the conventional cell."]}, "run_times": {"relaxation_and_ground_state": ["The learned potential PET-MAD, first guess at the structure, which DFT may not use (12 atoms): 14 s on 4 vCPUs (AMD EPYC).", "r²SCAN single point, 2 runs (12 atoms): 14 s (48 k-points, spin-polarised) and 15 s (240 k-points) on 4 vCPUs (AMD EPYC).", "r²SCAN relaxation (12 atoms, 48 k-points, 5 steps): 15 s on 4 vCPUs (AMD EPYC).", "r²SCAN single point with band energies (12 atoms, 48 k-points, bands at 104 k-points): 11 s on 16 vCPUs (AMD EPYC).", "r²SCAN single point with band energies, 2 runs (12 atoms, 48 k-points): 11 s (bands at 27 k-points) and 12 s (bands at 33 k-points) on 4 vCPUs (AMD EPYC).", "Together these used 8.3 vCPU-minutes."]}}